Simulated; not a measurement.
{"series": "H that leaves one passivated site, to end in a back bond (at H109, a dangling bond on Si, backed by two Si and one Ge (a model of the Pb1 centre)) in a stack of SiO₂ on strained Si₀.₇₅Ge₀.₂₅(001), by the charge", "what_changes": "the charge", "about": "These values are gathered from the members' own records, and the series may have further members that aren't given here. A pair of members is compared in the methods that have both. The methods disagree on it if two put it in opposite orders, each by more than any stated margin, and it's otherwise too close to tell if one is within that margin. Signs are counted likewise. A percentage is null where the mean size is within the margin. Agreement between methods doesn't show that they're right.", "quantities": [{"quantity": "the barrier from the start, in eV", "methods_and_checks": [{"for": ["−1"], "about": "Plane-wave PAW DFT, with waves that fade out about a cutoff of 510 eV and end at 561, the one k-point (¼, ¼, ¼) and 0.01 eV of Gaussian smearing. A learned potential proposed each route, and r²SCAN and HSE06 each relaxed its ends and its elastic band, unless a member's note says otherwise. The other hybrids are single points on HSE06's path, and the other functionals on r²SCAN's. Each member has its own lowest route, so the partner atoms can differ, as well as what the series changes. A route has a start and an end. Each is this route's own local minimum, with the reactants or the products side by side, and their lowest form can lie well under it. Against 10 measured activation energies of H₂'s reaction with dangling bonds and of the H's loss, with zero-point terms, HSE06 was 0.35 eV off on average (16% of their size). That missed our marks, but beat predicting no change between like cases. The others' mean misses were: HISS 0.36 eV (17%), r²SCAN 0.39 eV (18%). At the Si and Ge of a channel, its barriers counted from H₂ in the gas were on average 0.33 eV too low (21%), and its energies to free an H atom 0.48 eV too high (18%). Some of the measured barriers count from H₂ dissolved in the oxide, which could move that first error by 0.1 eV (6%) either way. Those are all in Si, SiGe, SiC or SiO₂, and no other material's, passivant's or step's energy was checked. On SiO₂ on strained Si₀.₇₅Ge₀.₂₅(001): The disorder of so small a cell leaves a built-in field of about 0.5 V/nm in the film, in HSE06, which shifts its levels with depth. The alloy's order has two planes of pure Si and two of half Ge in turn, which a trend with depth will follow. The three planes beside interface 2 have no Ge."}, {"for": ["no added charge"], "about": "Plane-wave PAW DFT, with waves that fade out about a cutoff of 510 eV and end at 561, the one k-point (¼, ¼, ¼) and 0.01 eV of Gaussian smearing. A learned potential proposed each route, and r²SCAN and HSE06 each relaxed its ends and its elastic band, unless a member's note says otherwise. The other hybrids are single points on HSE06's path, and the other functionals on r²SCAN's. Each member has its own lowest route, so the partner atoms can differ, as well as what the series changes. A route has a start and an end. Each is this route's own local minimum, with the reactants or the products side by side, and their lowest form can lie well under it. Against 10 measured activation energies of H₂'s reaction with dangling bonds and of the H's loss, with zero-point terms, HSE06 was 0.35 eV off on average (16% of their size). That missed our marks, but beat predicting no change between like cases. The others' mean misses were: HISS 0.36 eV (17%), r²SCAN 0.39 eV (18%). At the Si and Ge of a channel, its barriers counted from H₂ in the gas were on average 0.33 eV too low (21%), and its energies to free an H atom 0.48 eV too high (18%). Some of the measured barriers count from H₂ dissolved in the oxide, which could move that first error by 0.1 eV (6%) either way. Those are all in Si, SiGe, SiC or SiO₂, and no other material's, passivant's or step's energy was checked. On SiO₂ on strained Si₀.₇₅Ge₀.₂₅(001): The disorder of so small a cell leaves a built-in field of about 0.5 V/nm in the film, in HSE06, which shifts its levels with depth. The alloy's order has two planes of pure Si and two of half Ge in turn, which a trend with depth will follow. The three planes beside interface 2 have no Ge."}], "members": [{"member": "−1", "note": "It breaks Si97–Si102. It forms Si97–H209. The hybrids' values are single points on r²SCAN's path. In HSE06, HISS and r²SCAN throughout the step a carrier stays in the stack's own bands, or on atoms further from the site, so the reacting atoms have another charge than the cell's, and the energies have no correction.", "HSE06": 1.97, "HISS": 2.13, "r²SCAN": 1.93}, {"member": "no added charge", "note": "It breaks Si97–Si102. It forms Si97–H209.", "HSE06": 1.95, "HISS": 2.12, "r²SCAN": 1.92, "RPBE": 1.8}], "agreement": {"margin": 0.05, "all methods": {"on_each_member's_sign": {"agree": 2, "disagree": 0}, "on_each_pair's_order": {"agree": 0, "disagree": 0, "too_close_to_tell": 1}}, "HISS against HSE06": {"on_each_member's_sign": {"agree": 2, "disagree": 0}, "on_each_pair's_order": {"agree": 0, "disagree": 0, "too_close_to_tell": 1}, "mean_difference": 0.165, "mean_absolute_difference_as_percent_of_the_mean_size": 8.4, "mean_absolute_difference_in_changes_between_members_as_percent_of_their_mean_size": null}, "r²SCAN against HSE06": {"on_each_member's_sign": {"agree": 2, "disagree": 0}, "on_each_pair's_order": {"agree": 0, "disagree": 0, "too_close_to_tell": 1}, "mean_difference": -0.035, "mean_absolute_difference_as_percent_of_the_mean_size": 1.8, "mean_absolute_difference_in_changes_between_members_as_percent_of_their_mean_size": null}}}, {"quantity": "the reverse barrier, in eV", "methods_and_checks": [{"for": ["−1"], "about": "Plane-wave PAW DFT, with waves that fade out about a cutoff of 510 eV and end at 561, the one k-point (¼, ¼, ¼) and 0.01 eV of Gaussian smearing. A learned potential proposed each route, and r²SCAN and HSE06 each relaxed its ends and its elastic band, unless a member's note says otherwise. The other hybrids are single points on HSE06's path, and the other functionals on r²SCAN's. Each member has its own lowest route, so the partner atoms can differ, as well as what the series changes. A route has a start and an end. Each is this route's own local minimum, with the reactants or the products side by side, and their lowest form can lie well under it. Against 10 measured activation energies of H₂'s reaction with dangling bonds and of the H's loss, with zero-point terms, HSE06 was 0.35 eV off on average (16% of their size). That missed our marks, but beat predicting no change between like cases. The others' mean misses were: HISS 0.36 eV (17%), r²SCAN 0.39 eV (18%). At the Si and Ge of a channel, its barriers counted from H₂ in the gas were on average 0.33 eV too low (21%), and its energies to free an H atom 0.48 eV too high (18%). Some of the measured barriers count from H₂ dissolved in the oxide, which could move that first error by 0.1 eV (6%) either way. Those are all in Si, SiGe, SiC or SiO₂, and no other material's, passivant's or step's energy was checked. On SiO₂ on strained Si₀.₇₅Ge₀.₂₅(001): The disorder of so small a cell leaves a built-in field of about 0.5 V/nm in the film, in HSE06, which shifts its levels with depth. The alloy's order has two planes of pure Si and two of half Ge in turn, which a trend with depth will follow. The three planes beside interface 2 have no Ge."}, {"for": ["no added charge"], "about": "Plane-wave PAW DFT, with waves that fade out about a cutoff of 510 eV and end at 561, the one k-point (¼, ¼, ¼) and 0.01 eV of Gaussian smearing. A learned potential proposed each route, and r²SCAN and HSE06 each relaxed its ends and its elastic band, unless a member's note says otherwise. The other hybrids are single points on HSE06's path, and the other functionals on r²SCAN's. Each member has its own lowest route, so the partner atoms can differ, as well as what the series changes. A route has a start and an end. Each is this route's own local minimum, with the reactants or the products side by side, and their lowest form can lie well under it. Against 10 measured activation energies of H₂'s reaction with dangling bonds and of the H's loss, with zero-point terms, HSE06 was 0.35 eV off on average (16% of their size). That missed our marks, but beat predicting no change between like cases. The others' mean misses were: HISS 0.36 eV (17%), r²SCAN 0.39 eV (18%). At the Si and Ge of a channel, its barriers counted from H₂ in the gas were on average 0.33 eV too low (21%), and its energies to free an H atom 0.48 eV too high (18%). Some of the measured barriers count from H₂ dissolved in the oxide, which could move that first error by 0.1 eV (6%) either way. Those are all in Si, SiGe, SiC or SiO₂, and no other material's, passivant's or step's energy was checked. On SiO₂ on strained Si₀.₇₅Ge₀.₂₅(001): The disorder of so small a cell leaves a built-in field of about 0.5 V/nm in the film, in HSE06, which shifts its levels with depth. The alloy's order has two planes of pure Si and two of half Ge in turn, which a trend with depth will follow. The three planes beside interface 2 have no Ge."}], "members": [{"member": "−1", "note": "It breaks Si97–Si102. It forms Si97–H209. The hybrids' values are single points on r²SCAN's path. In HSE06, HISS and r²SCAN throughout the step a carrier stays in the stack's own bands, or on atoms further from the site, so the reacting atoms have another charge than the cell's, and the energies have no correction.", "HSE06": 0.05, "HISS": 0.1, "r²SCAN": 0.05}, {"member": "no added charge", "note": "It breaks Si97–Si102. It forms Si97–H209.", "HSE06": 0.06, "HISS": 0.12, "r²SCAN": 0.05, "RPBE": 0.03}], "agreement": {"margin": 0.05, "all methods": {"on_each_member's_sign": {"agree": 0, "disagree": 0, "too_close_to_tell": 2}, "on_each_pair's_order": {"agree": 0, "disagree": 0, "too_close_to_tell": 1}}, "HISS against HSE06": {"on_each_member's_sign": {"agree": 1, "disagree": 0, "too_close_to_tell": 1}, "on_each_pair's_order": {"agree": 0, "disagree": 0, "too_close_to_tell": 1}, "mean_difference": 0.055, "mean_absolute_difference_as_percent_of_the_mean_size": 100.0, "mean_absolute_difference_in_changes_between_members_as_percent_of_their_mean_size": null}, "r²SCAN against HSE06": {"on_each_member's_sign": {"agree": 0, "disagree": 0, "too_close_to_tell": 2}, "on_each_pair's_order": {"agree": 0, "disagree": 0, "too_close_to_tell": 1}, "mean_difference": -0.005, "mean_absolute_difference_as_percent_of_the_mean_size": 9.1, "mean_absolute_difference_in_changes_between_members_as_percent_of_their_mean_size": null}}}, {"quantity": "the reaction energy, in eV", "methods_and_checks": [{"for": ["−1"], "about": "Plane-wave PAW DFT, with waves that fade out about a cutoff of 510 eV and end at 561, the one k-point (¼, ¼, ¼) and 0.01 eV of Gaussian smearing. A learned potential proposed each route, and r²SCAN and HSE06 each relaxed its ends and its elastic band, unless a member's note says otherwise. The other hybrids are single points on HSE06's path, and the other functionals on r²SCAN's. Each member has its own lowest route, so the partner atoms can differ, as well as what the series changes. A route has a start and an end. Each is this route's own local minimum, with the reactants or the products side by side, and their lowest form can lie well under it. Against 10 measured activation energies of H₂'s reaction with dangling bonds and of the H's loss, with zero-point terms, HSE06 was 0.35 eV off on average (16% of their size). That missed our marks, but beat predicting no change between like cases. The others' mean misses were: HISS 0.36 eV (17%), r²SCAN 0.39 eV (18%). At the Si and Ge of a channel, its barriers counted from H₂ in the gas were on average 0.33 eV too low (21%), and its energies to free an H atom 0.48 eV too high (18%). Some of the measured barriers count from H₂ dissolved in the oxide, which could move that first error by 0.1 eV (6%) either way. Those are all in Si, SiGe, SiC or SiO₂, and no other material's, passivant's or step's energy was checked. On SiO₂ on strained Si₀.₇₅Ge₀.₂₅(001): The disorder of so small a cell leaves a built-in field of about 0.5 V/nm in the film, in HSE06, which shifts its levels with depth. The alloy's order has two planes of pure Si and two of half Ge in turn, which a trend with depth will follow. The three planes beside interface 2 have no Ge."}, {"for": ["no added charge"], "about": "Plane-wave PAW DFT, with waves that fade out about a cutoff of 510 eV and end at 561, the one k-point (¼, ¼, ¼) and 0.01 eV of Gaussian smearing. A learned potential proposed each route, and r²SCAN and HSE06 each relaxed its ends and its elastic band, unless a member's note says otherwise. The other hybrids are single points on HSE06's path, and the other functionals on r²SCAN's. Each member has its own lowest route, so the partner atoms can differ, as well as what the series changes. A route has a start and an end. Each is this route's own local minimum, with the reactants or the products side by side, and their lowest form can lie well under it. Against 10 measured activation energies of H₂'s reaction with dangling bonds and of the H's loss, with zero-point terms, HSE06 was 0.35 eV off on average (16% of their size). That missed our marks, but beat predicting no change between like cases. The others' mean misses were: HISS 0.36 eV (17%), r²SCAN 0.39 eV (18%). At the Si and Ge of a channel, its barriers counted from H₂ in the gas were on average 0.33 eV too low (21%), and its energies to free an H atom 0.48 eV too high (18%). Some of the measured barriers count from H₂ dissolved in the oxide, which could move that first error by 0.1 eV (6%) either way. Those are all in Si, SiGe, SiC or SiO₂, and no other material's, passivant's or step's energy was checked. On SiO₂ on strained Si₀.₇₅Ge₀.₂₅(001): The disorder of so small a cell leaves a built-in field of about 0.5 V/nm in the film, in HSE06, which shifts its levels with depth. The alloy's order has two planes of pure Si and two of half Ge in turn, which a trend with depth will follow. The three planes beside interface 2 have no Ge."}], "members": [{"member": "−1", "note": "It breaks Si97–Si102. It forms Si97–H209. The hybrids' values are single points on r²SCAN's path. In HSE06, HISS and r²SCAN throughout the step a carrier stays in the stack's own bands, or on atoms further from the site, so the reacting atoms have another charge than the cell's, and the energies have no correction.", "HSE06": 1.91, "HISS": 2.03, "r²SCAN": 1.88}, {"member": "no added charge", "note": "It breaks Si97–Si102. It forms Si97–H209.", "HSE06": 1.89, "HISS": 2.0, "r²SCAN": 1.86, "RPBE": 1.77}], "agreement": {"margin": 0.05, "all methods": {"on_each_member's_sign": {"agree": 2, "disagree": 0}, "on_each_pair's_order": {"agree": 0, "disagree": 0, "too_close_to_tell": 1}}, "HISS against HSE06": {"on_each_member's_sign": {"agree": 2, "disagree": 0}, "on_each_pair's_order": {"agree": 0, "disagree": 0, "too_close_to_tell": 1}, "mean_difference": 0.115, "mean_absolute_difference_as_percent_of_the_mean_size": 6.1, "mean_absolute_difference_in_changes_between_members_as_percent_of_their_mean_size": null}, "r²SCAN against HSE06": {"on_each_member's_sign": {"agree": 2, "disagree": 0}, "on_each_pair's_order": {"agree": 0, "disagree": 0, "too_close_to_tell": 1}, "mean_difference": -0.03, "mean_absolute_difference_as_percent_of_the_mean_size": 1.6, "mean_absolute_difference_in_changes_between_members_as_percent_of_their_mean_size": null}}}]}